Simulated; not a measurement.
{"formula": "C26H20N2O2S4", "space_group": "P-1", "property": "orbital make-up of the electronic states", "method": {"name": "r²SCAN+rVV10, with Löwdin's projections of the states", "program": "our DFT code", "known_error": "In our tests on 61 crystals, our DFT code and VASP agreed within 0.05 eV on a centre and 1 point on a share nine times in ten, but another choice of orbitals often changes a share by 10 to 60% of itself, and typically moves a centre by 0.1 eV, or by 0.3 for an early metal's d and 0.7 for a metal's p."}, "notes": ["Our DFT code projects the states on free atoms' orbitals, made orthogonal by Löwdin's method, and our own script averages over energy, so counts and shares are approximate.", "A shell's centre is the mean energy of the middle 80% of its filled states, over all its element's atoms, and its marks are the means around their 10% and 90% points. Its count includes its share of the bonds, so a formally empty shell has one too.", "Energies are from the valence-band top, and states are counted down to −12 eV. A shell may have gaps between its marks, so its centre is a mean and needn't be a level. Weight in a distant band can pull a mark far out, and the centre too.", "The shares of the highest filled and the lowest empty state are means over any states that are degenerate with them. Those within 0.3 eV can differ, since a flatter band nearby can outweigh that state.", "The rest of the states lies in shells that aren't named, such as most elements' outer s, or in no orbital, as between the atoms."], "caution": "Some of these results are doubtful; see the notes after them.", "structure": {"cell": {"a": 7.132, "b": 7.557, "c": 10.923, "alpha": 104.39, "beta": 101.98, "gamma": 89.82}, "sites": [["C", "2i", 0.0039, 0.4631, 0.4375], ["C", "2i", 0.0699, 0.3518, 0.2173], ["C", "2i", 0.0788, 0.0579, 0.5397], ["C", "2i", 0.0795, 0.1374, 0.6724], ["C", "2i", 0.0799, 0.9032, 0.2767], ["C", "2i", 0.1528, 0.6561, 0.6546], ["C", "2i", 0.2307, 0.0153, 0.3528], ["C", "2i", 0.2349, 0.8338, 0.8849], ["C", "2i", 0.2356, 0.0956, 0.4866], ["C", "2i", 0.2355, 0.2542, 0.7481], ["C", "2i", 0.3455, 0.7326, 0.9787], ["C", "2i", 0.3881, 0.2906, 0.6952], ["C", "2i", 0.3889, 0.2122, 0.5661], ["H", "2i", 0.0773, 0.8421, 0.1752], ["H", "2i", 0.1472, 0.9361, 0.9324], ["H", "2i", 0.2353, 0.317, 0.8489], ["H", "2i", 0.2485, 0.6591, 0.0163], ["H", "2i", 0.331, 0.9006, 0.8425], ["H", "2i", 0.3511, 0.0464, 0.3138], ["H", "2i", 0.4395, 0.6363, 0.9323], ["H", "2i", 0.4349, 0.8311, 0.0604], ["H", "2i", 0.5076, 0.3818, 0.7554], ["H", "2i", 0.5074, 0.2406, 0.5247], ["O", "2i", 0.3008, 0.702, 0.6295], ["N", "2i", 0.1055, 0.7109, 0.7754], ["S", "2i", 0.1672, 0.3063, 0.0898], ["S", "2i", 0.1914, 0.4909, 0.3654]], "relaxed_in": "r²SCAN+rVV10", "starting_structure": "a measured one from the Crystallography Open Database"}, "values": {"filled_shells": {"C 2p": {"electrons_per_atom": 2.7, "centre_eV": -5.42, "lower_mark_eV": -9.7, "upper_mark_eV": -1.9}, "H 1s": {"electrons_per_atom": 0.7, "centre_eV": -5.82, "lower_mark_eV": -9.9, "upper_mark_eV": -3.6}, "O 2p": {"electrons_per_atom": 4.6, "centre_eV": -4.48, "lower_mark_eV": -7.6, "upper_mark_eV": -2.1}, "N 2p": {"electrons_per_atom": 3.1, "centre_eV": -6.7, "lower_mark_eV": -11.7, "upper_mark_eV": -1.9}, "S 3p": {"electrons_per_atom": 4.0, "centre_eV": -3.18, "lower_mark_eV": -7.1, "upper_mark_eV": -0.9}}, "shares_within_0.3_eV_of_the_valence_band_top_percent": {"C 2p": 95, "S 3p": 3, "N 2p": 1, "the rest": 1}, "shares_within_0.3_eV_of_the_conduction_band_bottom_percent": {"C 2p": 56, "S 3p": 23, "O 2p": 18, "the rest": 3}, "shares_of_the_highest_filled_state_percent": {"C 2p": 96, "S 3p": 1, "N 2p": 1, "O 2p": 1, "the rest": 1}, "shares_of_the_lowest_empty_state_percent": {"C 2p": 56, "S 3p": 22, "O 2p": 18, "the rest": 3}}, "ground_state": {"method": "r²SCAN+rVV10", "program": "our DFT code", "energy_above_hull_meV_per_atom": 167, "magnetic_order": "none"}, "notes_on_the_results": {"notes": ["What a shell has below the lowest energy that is counted, as in the 2s bands of N, O and F, is left out, so its count can be short. That limit may run through a band here, so the marks and centres of N 2p may depend on it.", "The remaining notes are on the crystal's structure and ground state.", "Its volume ends 6% smaller than in the measured structure from which it began. The calculation leaves out thermal and zero-point expansion.", "In our tests on crystals of molecules, so narrow a gap in r²SCAN+rVV10 was typically 25 to 40% narrower than HSE06's, which may itself be too narrow."]}, "run_times": {"this_property": ["Our DFT code, r²SCAN+rVV10 single point with density of states (54 atoms, 48 k-points, 384-point k-mesh for the density of states): 73 s on 16 vCPUs (AMD EPYC)."]}}